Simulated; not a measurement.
{"formula": "GdPSe2S2", "space_group": "P-1", "property": "effective masses", "method": {"name": "r²SCAN+rVV10 without spin–orbit coupling or phonons, as the bare bands' conductivity masses, averaged over each edge's carriers at 300 K", "program": "The DFT code and BoltzTraP2 26.3.1", "known_error": "We have no test on magnets, whose masses depend strongly on the functional."}, "notes": ["A carrier's mass is the harmonic mean over directions.", "The distance to the next band is the least at one k-point, among the states within 0.1 eV of the edge.", "Spin–orbit coupling on its heavy atoms can change the masses markedly.", "The moments are held in their order, which a real crystal may have lost at 300 K. Another order, even of nearly the same energy, can halve or double a heavy mass.", "The remaining notes are on the crystal's structure and ground state.", "The gap in r²SCAN+rVV10 is typically 20 to 30% too narrow, by our tests.", "r²SCAN+rVV10 can choose the wrong magnetic order, or give one to a crystal that really has none."], "caution": "The crystal's structure or ground state is in some doubt; see the notes after the results.", "values": {"electron_mass_mₑ": 1.2, "electron_masses_by_direction_mₑ": {"at 16° from b": 0.8, "at 24° from the normal to the bc plane": 1.0, "at 19° from c": 2.9}, "electron_mass_within_layers_mₑ": 0.94, "electron_density_of_states_mass_mₑ": 2.0, "effective_density_of_conduction_states_at_300_K_per_cm3": 6.8e+19, "distance_to_the_next_conduction_band_of_its_spin_eV": 0.22, "hole_mass_mₑ": 1.5, "hole_masses_by_direction_mₑ": {"at 13° from b": 0.88, "at 15° from the normal to the ab plane": 1.6, "at 8° from a": 3.3}, "hole_mass_within_layers_mₑ": 1.4, "hole_density_of_states_mass_mₑ": 3.1, "effective_density_of_valence_states_at_300_K_per_cm3": 1.3e+20, "distance_to_the_next_valence_band_of_its_spin_eV": 0.08}, "structure": {"cell": {"a": 6.568, "b": 6.722, "c": 6.89, "alpha": 86.52, "beta": 86.98, "gamma": 85.34}, "sites": [["Gd", "2i", 0.2074, 0.2112, 0.0677], ["P", "2i", 0.3025, 0.7617, 0.7925], ["Se", "2i", 0.1092, 0.5164, 0.742], ["Se", "2i", 0.3733, 0.7617, 0.1059], ["S", "2i", 0.1036, 0.0107, 0.7408], ["S", "2i", 0.4427, 0.247, 0.3804]], "relaxed_in": "r²SCAN+rVV10", "starting_structure": "a calculated one from the Open Quantum Materials Database"}, "ground_state": {"method": "r²SCAN+rVV10", "program": "dft", "energy_above_hull_meV_per_atom": 11, "magnetic_order": "antiferromagnetic", "kind_of_order_is_decided_in_this_method": false}, "notes_on_the_results": {"notes": ["The magnetic cell is twice as large as the crystal's primitive cell. That folds the bands, so the next band can be the same one, brought from another wavevector.", "The remaining notes are on the crystal's structure and ground state.", "The magnetic order is undecided, since the lowest states are too close to rank with confidence.", "The gap depends on the order: in r²SCAN+rVV10 and on the same k-points, another state, with a net moment of 7.0 μB per formula unit, has a gap that is 0.11 eV narrower."]}, "run_times": {"this_property": ["r²SCAN+rVV10 single point with band energies, 6 runs (24 atoms, 64 k-points, spin-polarised): from 20 s (bands at 1 k-point) to 3.2 min (bands at 320 k-points) on 16 vCPUs, summing to 12 min.", "BoltzTraP2, band interpolation and Boltzmann transport (24 atoms, 18 bands, 560 irreducible k-points): 11 s on 4 vCPUs (AMD EPYC).", "Together these used 3.1 vCPU-hours."]}}